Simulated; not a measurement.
{"formula": "Ho3CuGeS7", "space_group": "P6_3", "property": "orbital make-up of the electronic states", "method": {"name": "r²SCAN, with Löwdin's projections of the states", "program": "our DFT code", "known_error": "In our tests on 61 crystals, our DFT code and VASP agreed within 0.05 eV on a centre and 1 point on a share nine times in ten, but another choice of orbitals often changes a share by 10 to 60% of itself, and typically moves a centre by 0.1 eV, or by 0.3 for an early metal's d and 0.7 for a metal's p."}, "notes": ["Our DFT code projects the states on free atoms' orbitals, made orthogonal by Löwdin's method, and our own script averages over energy, so counts and shares are approximate.", "A shell's centre is the mean energy of the middle 80% of its filled states, over all its element's atoms, and its marks are the means around their 10% and 90% points. Its count includes its share of the bonds, so a formally empty shell has one too.", "Energies are from the valence-band top, and states are counted down to −12 eV, or −17 for Ho 5d, Ge 4s, Ge 4p and S 3p. A shell may have gaps between its marks, so its centre is a mean and needn't be a level. Weight in a distant band can pull a mark far out, and the centre too.", "The shares of the highest filled and the lowest empty state are means over any states that are degenerate with them. Those within 0.3 eV can differ, since a flatter band nearby can outweigh that state.", "The rest of the states lies in shells that aren't named, such as most elements' outer s, or in no orbital, as between the atoms. Most metals' empty p shells aren't projected on, so their neighbours' counts and shares take in part of that weight.", "The d shell of Ho is wide enough to take in part of the neighbours' states, so its weight in the filled states can be too high.", "The remaining notes are on the crystal's structure and ground state.", "Ho is calculated as trivalent, with its 4f electrons held in the core, so their moment and levels are left out. Its PAW file is pslibrary's, regenerated with an added f projector that was set by agreement with VASP.", "r²SCAN puts Cu's and Ag's filled d levels too high, so such a compound's gap is typically 0.6 to 1.1 eV too narrow, and can close."], "values": {"filled_shells": {"Ho 5d": {"electrons_per_atom": 1.8, "centre_eV": null, "lower_mark_eV": null, "upper_mark_eV": -1.0}, "Cu 3d": {"electrons_per_atom": 9.7, "centre_eV": -1.81, "lower_mark_eV": -3.5, "upper_mark_eV": -0.5}, "Ge 4s": {"electrons_per_atom": 1.2, "centre_eV": -10.41, "lower_mark_eV": -14.6, "upper_mark_eV": -6.3}, "Ge 4p": {"electrons_per_atom": 2.2, "centre_eV": null, "lower_mark_eV": null, "upper_mark_eV": -2.7}, "S 3p": {"electrons_per_atom": 4.7, "centre_eV": -2.81, "lower_mark_eV": -5.0, "upper_mark_eV": -0.9}}, "shares_within_0.3_eV_of_the_valence_band_top_percent": {"S 3p": 59, "Cu 3d": 31, "Ho 5d": 7, "the rest": 3}, "shares_within_0.3_eV_of_the_conduction_band_bottom_percent": {"S 3p": 33, "Ho 5d": 27, "Ge 4s": 24, "Ge 4p": 2, "Cu 3d": 1, "the rest": 14}, "shares_of_the_highest_filled_state_percent": {"S 3p": 66, "Cu 3d": 28, "Ho 5d": 4, "the rest": 2}, "shares_of_the_lowest_empty_state_percent": {"S 3p": 33, "Ge 4s": 26, "Ho 5d": 21, "Ge 4p": 2, "the rest": 18}}, "structure": {"cell": {"a": 9.761, "c": 5.861}, "sites": [["Ho", "6c", 0.1385, 0.3588, 0], ["Cu", "2a", 0, 0, 0.4235], ["Ge", "2b", "1/3", "2/3", 0.5808], ["S", "2b", "1/3", "2/3", 0.2062], ["S", "6c", 0.0971, 0.5751, 0.7412], ["S", "6c", 0.1042, 0.2598, 0.4477]], "relaxed_in": "r²SCAN", "starting_structure": "a calculated one from the Materials Project"}, "ground_state": {"method": "r²SCAN", "program": "our DFT code", "energy_above_hull_meV_per_atom": 0, "magnetic_order_without_4f_moments": "none"}, "notes_on_the_results": {"notes": ["Part of Ho 5d lies far down, among the s bands, which pull its lower mark down to −12.4 eV, and can pull its centre too, which comes out at −3.93 eV, so neither is given as a value.", "Part of Ge 4p lies far down, among the s bands, which pull its lower mark down to −13.0 eV, and can pull its centre too, which comes out at −6.94 eV, so neither is given as a value."]}, "run_times": {"this_property": ["Our DFT code, r²SCAN single point with density of states (24 atoms, 45 k-points, 490-point k-mesh for the density of states): 82 s on 16 vCPUs (AMD EPYC)."]}}